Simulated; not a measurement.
{"formula": "WS2", "space_group": "P6_3/mmc", "property": "a dopant's or impurity's charge states, levels and formation energy", "of": {"defect": "Ti on W's site"}, "series": ["Guests on W's site in WS2 (P6_3/mmc)", "Ti on W's site in different crystals"], "results": {"r²SCAN+rVV10": {"method": {"name": "r²SCAN+rVV10 supercell at one k-point, searched from several starting structures in PBEsol, corrected for its size, and set against HSE06's band edges, with the energies of the states that are stable or nearly so from a larger supercell of 114 atoms at four k-points", "program": "VASP 6.6.1 for the supercells and the alignment of the band edges, and our DFT code for the host's permittivities, gap in HSE06 and competing phases, with our own scripts for the search, the relaxations and the size correction", "known_error": "As it's run here, against 45 measured levels of 3d metals on a site (19 in Si or Ge), this method was 0.21 eV off on average, or 17% of the gap (101% at worst), and mostly too high, where guessing mid-gap is 24% off. Any that it didn't find in the gap (8) count as at its edge. That missed our pass mark, since it often mistook the change from one guest to another. As it's run here, 30 levels of 3d metals were 0.19 eV from measured ones on average, or 22% of their mean depth, and mostly too high. Any that it didn't find in the gap (1) count as at its edge. The tests of the method as it's run here weren't blind: the calculation, and our rules for which values count, were refined after results on those cases had been seen, though nothing was fitted to them. With earlier builds and no larger supercell, a blind test passed our mark on 28 levels of Ti to Cu, nearly all in tetrahedral semiconductors, whose depths were 0.18 eV from measured ones on average (21% of the mean depth), though both in gaps of over 3.5 eV were 0.8 eV too high. Formation energies were checked only for 8 interstitial 3d metals in Si, and were 0.43 eV (16%) from measured ones on average, and mostly too low.", "formation_energies": "They are VASP's, all lowered by 0.06 eV, which is our DFT code's difference from it on single points at a charge of −2, each with its own elements. That is because VASP's PAW files here are lighter."}, "values": {"host_band_gap_in_HSE06_eV": 1.58, "stable_charges": [0, -1, -2], "transition_levels": [{"charges": "0/-1", "above_valence_band_eV": 0.3, "below_conduction_band_eV": 1.28}, {"charges": "-1/-2", "above_valence_band_eV": 0.7, "below_conduction_band_eV": 0.88}], "formation_energy_with_fermi_level_at_valence_band_top_eV": {"+1": 1.49, "0": 0.92, "-1": 1.23, "-2": 1.93}, "formation_energy_with_fermi_level_in_mid_gap_eV": 0.35, "growth_for_these_energies": {"favours_the_defect": "most", "chemical_potentials_from_elements_at_0_K_eV": {"Ti": -3.15, "W": -1.33}, "in_equilibrium_with": ["solid TiS₂ from the Materials Project"]}, "unpaired_electrons": {"0": 0, "-1": 1, "-2": 0}, "capture_of_a_carrier": {"check_of_the_relaxation_energy": {"method": "r²SCAN+rVV10 in VASP, on its own structures, corrected for each cell's size", "in_the_first_supercell_at_one_k_point_eV": 0.02, "in_114_atoms_with_four_k_points_eV": 0.01}, "charge_before": -1, "captures": "electron", "zero_phonon_line_eV": 0.88, "relaxation_energy_eV": 0.02, "mean_phonon_energy_meV": null, "huang_rhys_factor": null, "classical_barrier_to_nonradiative_capture_eV": null, "emission_peak_if_radiative_eV": 0.85, "emission_width_at_300_K_eV": 0.08}}, "bader_charges": {"method": "Bader's partition of r²SCAN+rVV10's density in our DFT code, on VASP's structures and spins, in units of e. They are usually much smaller than formal charges.", "by_the_cell's_charge": {"0": {"guest": 1.66, "atom_that_it_replaces": 1.46, "nearest_neighbours": [{"element": "S", "count": 6, "mean_charge": -0.79, "in_the_perfect_crystal": -0.73}]}, "−1": {"guest": 1.64, "atom_that_it_replaces": 1.46, "nearest_neighbours": [{"element": "S", "count": 6, "mean_charge": -0.82, "in_the_perfect_crystal": -0.73}]}, "−2": {"guest": 1.62, "atom_that_it_replaces": 1.46, "nearest_neighbours": [{"element": "S", "count": 6, "mean_charge": -0.85, "in_the_perfect_crystal": -0.73}]}}}, "second_code": {"method": "Our DFT code repeated the stable states in r²SCAN+rVV10 as single points on VASP's structures and spins, with its own PAW files and its own energies of the elements. It then searched each for a lower electronic state, with the spin free and the atoms held. The structures, the band edges, any change in a larger supercell and any hydrogen-like estimate are taken from the first calculation, so those aren't checked.", "levels_above_valence_band": {"(0/−1)": {"VASP_eV": 0.3, "dft_eV": 0.3, "difference_as_percent_of_the_gap": -0.3}, "(−1/−2)": {"VASP_eV": 0.7, "dft_eV": 0.69, "difference_as_percent_of_the_gap": -0.9}}, "formation_energy_from_the_elements_in_mid_gap": {"VASP_eV": -1.41, "dft_eV": -1.47, "difference_as_percent": -4.1}, "search_by_charge": {"0": "It found no state more than 0.05 eV lower.", "−1": "It found no state more than 0.05 eV lower.", "−2": "It found no state more than 0.05 eV lower."}}, "g0w0": {"method": "Our DFT code ran G₀W₀ from r²SCAN, without spin–orbit coupling, on the host's own cell, with a k-mesh of 5×5×2, and on the defect's closed shells, with the supercell's 54 sites and one k-point. A closed shell's quasiparticle gives the level with the atoms held, and our own code corrects that for the cell's size, taking its charge as a point. It also adds the change that treating the layers as dielectric slabs makes to r²SCAN+rVV10's level in that cell. VASP's energy of the relaxation that follows is added where an electron leaves, and subtracted where one arrives. A level that takes several electrons at once is the mean of its steps. These levels weren't converged in the cell's size or checked against measurements, and a d or f level can depend strongly on the functional from which G₀W₀ starts.", "host's_gap_eV": 1.58, "levels": {"(0/−1)": {"r²SCAN+rVV10's_level_as_percent_of_HSE06's_gap": 19, "G₀W₀'s_level_above_its_valence_band_eV": 0.29, "as_percent_of_its_gap": 18, "steps": [{"from_charge": 0, "to_charge": -1, "G₀W₀'s_level_with_the_atoms_held_eV": 0.26, "r²SCAN+rVV10's_relaxation_energy_eV": 0.02, "change_in_a_larger_supercell_eV": 0.04}]}, "(−1/−2)": {"r²SCAN+rVV10's_level_as_percent_of_HSE06's_gap": 45, "G₀W₀'s_level_above_its_valence_band_eV": 0.72, "as_percent_of_its_gap": 45, "steps": [{"from_charge": -2, "to_charge": -1, "G₀W₀'s_level_with_the_atoms_held_eV": 0.7, "r²SCAN+rVV10's_relaxation_energy_eV": 0.01}]}}}}, "HSE06": {"method": {"name": "HSE06 supercell at one k-point, with the atoms relaxed from where r²SCAN+rVV10 left them after a search in PBEsol, and corrected for its size, with r²SCAN+rVV10's changes of energy in a larger supercell of 114 atoms at four k-points", "program": "Our DFT code, after the semilocal runs in VASP 6.6.1, with our own scripts for the search, the relaxations and the size correction", "known_error": "As it's run here, against 45 measured levels of 3d metals on a site (19 in Si or Ge), this method was 0.18 eV off on average, or 16% of the gap (101% at worst), where guessing mid-gap is 24% off. Any that it didn't find in the gap (7) count as at its edge. That missed our pass mark, since it often mistook the change from one guest to another. As it's run here, 30 levels of 3d metals were 0.18 eV from measured ones on average, or 21% of their mean depth. Any that it didn't find in the gap (5) count as at its edge. The tests of the method as it's run here weren't blind: the calculation, and our rules for which values count, were refined after results on those cases had been seen, though nothing was fitted to them."}, "values": {"host_band_gap_eV": 1.59, "stable_charges": [0, -1, -2], "transition_levels": [{"charges": "0/-1", "above_valence_band_eV": 0.15, "below_conduction_band_eV": 1.44}, {"charges": "-1/-2", "above_valence_band_eV": 0.57, "below_conduction_band_eV": 1.02}], "capture_of_a_carrier": {"check_of_the_relaxation_energy": {"method": "r²SCAN+rVV10 in VASP, on its own structures, corrected for each cell's size", "in_the_first_supercell_at_one_k_point_eV": 0.02, "in_114_atoms_with_four_k_points_eV": 0.01}, "charge_before": -1, "captures": "electron", "zero_phonon_line_eV": 1.02, "relaxation_energy_eV": 0.02, "mean_phonon_energy_meV": null, "huang_rhys_factor": null, "classical_barrier_to_nonradiative_capture_eV": null, "emission_peak_if_radiative_eV": 1.0, "emission_width_at_300_K_eV": 0.07}}}, "DD-RSH-CAM": {"method": {"name": "DD-RSH-CAM supercell at one k-point, with the atoms relaxed from where r²SCAN+rVV10 left them after a search in PBEsol, and corrected for its size, with r²SCAN+rVV10's changes of energy in a larger supercell of 114 atoms at four k-points", "program": "Our DFT code, after the semilocal runs in VASP 6.6.1, with our own scripts for the search, the relaxations and the size correction", "known_error": "As it's run here, against 42 measured levels of 3d metals on a site (19 in Si or Ge), this method was 0.23 eV off on average, or 19% of the gap (89% at worst), where guessing mid-gap is 24% off. Any that it didn't find in the gap (7) count as at its edge. That missed our pass mark, since it often mistook the change from one guest to another. It gave no value for 3 more. As it's run here, 27 levels of 3d metals were 0.44 eV from measured ones on average, or 51% of their mean depth. We count that as a miss. Any that it didn't find in the gap (7) count as at its edge. It gave no value for 3 more, which may be the harder ones. The tests of the method as it's run here weren't blind: the calculation, and our rules for which values count, were refined after results on those cases had been seen, though nothing was fitted to them."}, "values": {"host_band_gap_eV": 1.62, "stable_charges": [0, -1, -2], "transition_levels": [{"charges": "0/-1", "above_valence_band_eV": 0.21, "below_conduction_band_eV": 1.41}, {"charges": "-1/-2", "above_valence_band_eV": 0.63, "below_conduction_band_eV": 0.99}], "capture_of_a_carrier": {"check_of_the_relaxation_energy": {"method": "r²SCAN+rVV10 in VASP, on its own structures, corrected for each cell's size", "in_the_first_supercell_at_one_k_point_eV": 0.02, "in_114_atoms_with_four_k_points_eV": 0.01}, "charge_before": -1, "captures": "electron", "zero_phonon_line_eV": 0.99, "relaxation_energy_eV": 0.01, "mean_phonon_energy_meV": null, "huang_rhys_factor": null, "classical_barrier_to_nonradiative_capture_eV": null, "emission_peak_if_radiative_eV": 0.98, "emission_width_at_300_K_eV": 0.07}}}}, "agreement": "The functionals r²SCAN+rVV10, HSE06 and DD-RSH-CAM agree that this defect can turn negative (an acceptor level), and that it is stable at a charge of 0, −1 and −2. A level counts here however deep it is, and needn't dope the crystal. Of the levels that can be compared, (0/−1) differs most: r²SCAN+rVV10, HSE06 and DD-RSH-CAM put it 19%, 9% and 13% of the way up their gaps, and differ by 10% of the gap. These results aren't independent: the hybrids start from r²SCAN+rVV10's structures and spins, or from each other's, and try no other charge, and r²SCAN+rVV10 takes HSE06's band edges.", "formation_energy_from_the_elements_in_mid_gap": {"about": "The guest comes from its element at 0 K, and any atom that it replaces returns to its own, so no compound limits their chemical potentials. The Fermi level is in the middle of HSE06's gap, and each method has its own lowest charge there. The elements have r²SCAN's structures and magnetic orders in each method, but for weak moments and moves worth under 0.05 eV, and any change that r²SCAN found in a larger supercell is added in each. Unless it's noted otherwise, the r²SCAN and rev-vdW-DF2 values are VASP's, shifted by our DFT code's difference from it on single points in r²SCAN. The HSE06 value comes from the same code and supercells as its levels, with no dispersion forces. The rev-vdW-DF2 value comes from single points in VASP on r²SCAN's structures and spins, at each charge within 0.5 eV of the lowest in r²SCAN. HSE06's and rev-vdW-DF2's formation energies haven't been checked against measurements. HSE06's value rests on elemental Ti and W, and a hybrid is poorly suited to a metal with partly filled d bands.", "r²SCAN+rVV10": {"program": "VASP, shifted towards our DFT code", "charge": -2, "energy_eV": -1.47}, "HSE06": {"program": "our DFT code", "charge": -2, "energy_eV": -1.57, "by_charge_with_fermi_level_at_valence_band_top_eV": {"0": -0.7, "−1": -0.55, "−2": 0.02}}, "rev-vdW-DF2": {"program": "VASP, shifted towards our DFT code", "charge": -2, "energy_eV": -1.33}, "agreement": {"on_the_sign": "they agree", "spread_eV": 0.24, "spread_as_percent_of_the_mean_size": 16}}, "explaining_quantities": {"about": "These are for the first supercell, and the charges that came out stable, except those whose energy is only an estimate. Each functional relaxes from the last one's structure, and stops once it's predicted to gain under 8 meV more (16 in r²SCAN, after its first step), so distances may be a few hundredths of an Å off its own minimum, or still the last one's. One k-point can split bonds that should be equal, by as much as 6% for a soft centre in a narrow gap, and so a splitting of that size doesn't show a real distortion. A guest's move off its site may be false too. Orbitals are Kohn–Sham ones at the supercell's one k-point, which misses the band edges, and count from that functional's own valence-band top with no correction for the cell's charge, so they aren't transition levels. The nearest atoms needn't all be bonded.", "host_band_edges_on_r²SCAN+rVV10's_structure_with_the_mean_potentials_aligned": {"r²SCAN+rVV10": {"valence_band_top_eV": 0.0, "conduction_band_bottom_eV": 1.15}, "HSE06": {"valence_band_top_eV": -0.25, "conduction_band_bottom_eV": 1.33}}, "host_static_permittivity_in_r²SCAN_principal_values": [5.4, 13.3, 13.3], "r²SCAN+rVV10": {"moments_and_shares": "within VASP's atomic spheres", "nearest_atoms_of_the_replaced_atom_Å": {"S": [2.4, 2.4, 2.41, 2.41, 2.41, 2.41]}, "by_charge": {"0": {"no_atom_moved_in_this_functional": true, "nearest_atoms_Å": {"S": [2.38, 2.38, 2.41, 2.41, 2.41, 2.41]}, "guest_off_its_site_Å": 0.01, "largest_move_of_a_host_atom_Å": 0.04, "the_cell's_moment_μB": 0, "highest_filled_orbital": {"eV": -0.4, "percent_on_the_guest": 14}, "lowest_empty_orbital": {"eV": 0.02, "percent_on_the_guest": 12}}, "-1": {"no_atom_moved_in_this_functional": true, "nearest_atoms_Å": {"S": [2.39, 2.39, 2.41, 2.41, 2.41, 2.41]}, "guest_off_its_site_Å": 0.01, "largest_move_of_a_host_atom_Å": 0.02, "the_cell's_moment_μB": 1, "moment_on_the_guest_μB": 0.13, "highest_filled_orbital": {"eV": 0.12, "percent_on_the_guest": 12}, "lowest_empty_orbital": {"eV": 0.32, "percent_on_the_guest": 13}}, "-2": {"no_atom_moved_in_this_functional": true, "nearest_atoms_Å": {"S": [2.4, 2.4, 2.4, 2.41, 2.41, 2.41]}, "guest_off_its_site_Å": 0.02, "largest_move_of_a_host_atom_Å": 0.04, "the_cell's_moment_μB": 0, "highest_filled_orbital": {"eV": 0.51, "percent_on_the_guest": 14}, "lowest_empty_orbital": {"eV": 1.49, "percent_on_the_guest": 0}}}}, "HSE06": {"moments_and_shares": "Hirshfeld's and Voronoi's, in our DFT code", "nearest_atoms_of_the_replaced_atom_Å": {"S": [2.39, 2.39, 2.4, 2.4, 2.4, 2.4]}, "by_charge": {"0": {"no_atom_moved_in_this_functional": true, "nearest_atoms_Å": {"S": [2.38, 2.38, 2.4, 2.4, 2.4, 2.4]}, "guest_off_its_site_Å": 0.01, "largest_move_of_a_host_atom_Å": 0.04, "the_cell's_moment_μB": 0, "highest_filled_orbital": {"eV": -0.53, "percent_on_the_guest": 10}, "lowest_empty_orbital": {"eV": 0.25, "percent_on_the_guest": 10}}, "-1": {"no_atom_moved_in_this_functional": true, "nearest_atoms_Å": {"S": [2.38, 2.38, 2.4, 2.4, 2.4, 2.41]}, "guest_off_its_site_Å": 0.01, "largest_move_of_a_host_atom_Å": 0.02, "the_cell's_moment_μB": 1, "moment_on_the_guest_μB": 0.13, "highest_filled_orbital": {"eV": 0.07, "percent_on_the_guest": 10}, "lowest_empty_orbital": {"eV": 0.66, "percent_on_the_guest": 11}}, "-2": {"no_atom_moved_in_this_functional": true, "nearest_atoms_Å": {"S": [2.39, 2.39, 2.4, 2.4, 2.4, 2.4]}, "guest_off_its_site_Å": 0.02, "largest_move_of_a_host_atom_Å": 0.04, "the_cell's_moment_μB": 0, "highest_filled_orbital": {"eV": 0.52, "percent_on_the_guest": 11}, "lowest_empty_orbital": {"eV": 1.88, "percent_on_the_guest": 0}}}}, "DD-RSH-CAM": {"moments_and_shares": "Hirshfeld's and Voronoi's, in our DFT code", "nearest_atoms_of_the_replaced_atom_Å": {"S": [2.39, 2.39, 2.4, 2.4, 2.4, 2.4]}, "by_charge": {"0": {"nearest_atoms_Å": {"S": [2.38, 2.38, 2.4, 2.4, 2.4, 2.4]}, "guest_off_its_site_Å": 0.01, "largest_move_of_a_host_atom_Å": 0.03, "the_cell's_moment_μB": 0, "highest_filled_orbital": {"eV": -0.48, "percent_on_the_guest": 11}, "lowest_empty_orbital": {"eV": 0.35, "percent_on_the_guest": 10}}, "-1": {"nearest_atoms_Å": {"S": [2.38, 2.38, 2.4, 2.4, 2.4, 2.41]}, "guest_off_its_site_Å": 0.01, "largest_move_of_a_host_atom_Å": 0.02, "the_cell's_moment_μB": 1, "moment_on_the_guest_μB": 0.12, "highest_filled_orbital": {"eV": 0.09, "percent_on_the_guest": 10}, "lowest_empty_orbital": {"eV": 0.73, "percent_on_the_guest": 10}}, "-2": {"nearest_atoms_Å": {"S": [2.39, 2.39, 2.4, 2.4, 2.4, 2.4]}, "guest_off_its_site_Å": 0.02, "largest_move_of_a_host_atom_Å": 0.04, "the_cell's_moment_μB": 0, "highest_filled_orbital": {"eV": 0.51, "percent_on_the_guest": 11}, "lowest_empty_orbital": {"eV": 1.95, "percent_on_the_guest": 0}}}}}, "structure": {"host": {"relaxed_in": "r²SCAN+rVV10", "relaxed_by": "our DFT code", "cell": {"a": 3.17, "c": 12.494}, "sites": [["W", "2c", "1/3", "2/3", 0.25], ["S", "4f", "1/3", "2/3", 0.6249]], "starting_structure": "a measured one from the Crystallography Open Database"}, "defect_in_r²SCAN+rVV10": {"supercell_vectors_Å": [[9.511, 0.0, 0.0], [4.756, 8.237, 0.0], [0.0, 0.0, 12.494]], "the_16_nearest_atoms_from_the_guest_by_charge_Å": {"0": [["S", -1.58, -0.91, 1.54], ["S", -1.58, -0.91, -1.54], ["S", 1.61, -0.91, 1.54], ["S", 1.61, -0.91, -1.53], ["S", 0.01, 1.86, 1.53], ["S", 0.01, 1.86, -1.53], ["W", -1.59, -2.74, 0.0], ["W", -3.17, 0.0, 0.0], ["W", 1.61, -2.74, 0.0], ["W", -1.57, 2.77, 0.0], ["W", 3.19, -0.01, 0.0], ["W", 1.59, 2.77, 0.0], ["S", 0.02, -3.65, 1.54], ["S", 0.02, -3.64, -1.54], ["S", -3.15, 1.84, -1.55], ["S", -3.15, 1.84, 1.54]], "-1": [["S", -1.58, -0.91, 1.54], ["S", -1.58, -0.91, -1.54], ["S", 1.61, -0.91, -1.54], ["S", 1.61, -0.91, 1.54], ["S", 0.01, 1.85, 1.54], ["S", 0.01, 1.86, -1.54], ["W", -1.59, -2.75, 0.0], ["W", -3.18, 0.0, 0.0], ["W", 1.61, -2.74, 0.0], ["W", -1.57, 2.77, 0.0], ["W", 3.19, 0.0, 0.0], ["W", 1.59, 2.77, 0.0], ["S", 0.01, -3.65, -1.55], ["S", 0.02, -3.65, 1.55], ["S", -3.15, 1.84, 1.55], ["S", -3.15, 1.84, -1.55]], "-2": [["S", -1.58, -0.91, 1.55], ["S", -1.58, -0.91, -1.55], ["S", 1.6, -0.91, 1.55], ["S", 1.6, -0.91, -1.55], ["S", 0.01, 1.84, 1.55], ["S", 0.01, 1.84, -1.55], ["W", 1.6, -2.74, 0.0], ["W", -1.58, 2.76, 0.0], ["W", -1.59, -2.75, 0.0], ["W", -3.18, 0.0, 0.0], ["W", 3.19, -0.01, 0.0], ["W", 1.59, 2.77, 0.0], ["S", 0.01, -3.65, 1.55], ["S", 0.01, -3.65, -1.55], ["S", -3.16, 1.84, 1.55], ["S", -3.16, 1.84, -1.55]]}}}, "notes": {"on all the methods": ["Charges from +2 to −2 were calculated, in a supercell of 54 atoms whose images lie 9.5 Å apart. There, at one mean-value k-point, away from Γ, VASP relaxed 32 defect structures with PBEsol, and then, with r²SCAN+rVV10, the best at each charge that the defect held. A relaxation stops, often at its first step in the second functional, once it is predicted to gain under 4 meV more in the first or 8 meV in the second (16 after its first step), and that gain is counted. One that runs out of steps may have up to 50 meV left. The size correction (after Kumagai and Oba) uses a static permittivity of 5.4 to 13.3 by axis. That correction takes the crystal as uniform, and served for the search's comparisons of sites, structures and spins in PBEsol and r²SCAN+rVV10, and for relaxation energies. For the formation energies and levels it was then replaced, in each functional and supercell, by a like correction for a Gaussian charge in a stack of dielectric slabs, one for each layer, with 0.8 Å of vacuum between them and the same overall permittivities. That includes a dipole across the nearest gap between layers, whose size was matched to the far atoms' potentials. None of the tests against measurements used the slabs. Of the structures in PBEsol, 12 began from random distortions, at charges of 0, −1 and −2. Where PBEsol left other forms near the best there, the lowest few were relaxed in r²SCAN+rVV10 too. That stage found no clearly lower state that is counted.", "An electron that might trap itself beside it wasn't sought.", "Only the nearest neighbours are listed, so longer bonds may be left out.", "Every value leaves out spin–orbit coupling, which in r²SCAN+rVV10 narrows the host's gap by 0.05 eV (4%).", "The host was relaxed with its symmetry kept. On a coarser k-mesh that both codes took, VASP's gap with the supercell's PAW files differs from our DFT code's in HSE06 by +0.033 eV (+2.1%), and in DD-RSH-CAM by +0.042 eV (+2.6%). The conduction-band bottom is set by our DFT code's gap, so depths below it from VASP's cells would change by as much against VASP's own.", "DD-RSH-CAM's share of exact exchange comes from the electronic permittivity in r²SCAN, and wasn't made self-consistent. Fitted to the screening in the random-phase approximation on r²SCAN's bands, its inverse range is 1.40 Å⁻¹.", "The search can still miss a lower structure. In 91 settled defects of a random sample, twelve further random starting structures at each charge that they held lowered the least energy at some Fermi level by over 0.1 eV in 11, in r²SCAN's first supercell. The median of those falls was 0.4 eV (17% of the gap), and the largest 1.9 eV. Counting unstable charges too, 27 of 424 states fell by over 0.1 eV. This record's values include no such further random structures.", "To scale any error here, 0.1 eV is 6.3% of this crystal's gap in HSE06. The tests and other runs of ours that the methods' notes cite mostly used earlier builds of the programs."], "on r²SCAN+rVV10": ["Aligned by the mean electrostatic potential, HSE06's valence-band top lies 0.25 eV below r²SCAN+rVV10's, and its conduction-band bottom 0.19 eV above r²SCAN+rVV10's, whose gap is 1.15 eV with the supercell's settings. Unless it is said below, a deep level stays put while those edges move, so its depth changes by that edge's shift.", "With r²SCAN+rVV10, VASP also relaxed the states that are stable or nearly so in a larger supercell, of 114 atoms whose images lie 13.8 Å apart, and corrected them likewise. That changed their energies by −0.04 eV at 0, 0.00 eV at −1 and 0.00 eV at −2. In that cell they and the perfect crystal were last relaxed with four k-points in place of one, which by itself changed their energies by up to 0.01 eV. The results include those changes, while the structures and the relaxation that follows a capture are the first cell's. Any other charge takes the change of the nearest one that was repeated. Counting from the valence-band top, the first cell alone gave (0/−1) at 0.26 eV; (−1/−2) at 0.70 eV.", "Where one more hole or electron leaves the structure and the other spins much as they were, the number of such carriers that are taken to move with their band edge grows by at most one, and beyond the stable charges it doesn't fall. ", "At a charge of 0, it has 6 S at 2.38 to 2.41 Å, where W had 6 S at 2.41 Å. At a charge of −1, with one unpaired electron and 78% of the atoms' spin on one Ti and six W, it has 6 S at 2.40 Å, where W had 6 S at 2.41 Å. At a charge of −2, it has 6 S at 2.40 Å, where W had 6 S at 2.41 Å.", "At a charge of −1 the defect can capture an electron from the conduction-band bottom, which frees 0.88 eV. The atoms then move, by 1.0 amu^½ Å in mass-weighted distance, and give 0.02 eV to phonons, so the emission peaks at 0.85 eV. They relax too little within the cell for the phonons' energy to be told from noise, but by a classical estimate the band is 0.08 eV wide at half its height at 300 K. As it came, that energy is 51 meV, for a Huang–Rhys factor of 0.4, which is only for information. The two states' parabolas cross 8.4 eV up, which is the classical barrier to capture without light. Any error in HSE06's gap passes into these energies. This isn't the light of a transition within Ti's own d or f shells, which wasn't calculated. With so little relaxation the barrier can't be told from noise either. In our tests of an earlier version of this method in GaN, emission peaks were 0.15 to 0.9 eV too low, or 4 to 26% of its gap.", "Each layer's mean position in its plane was held, since in a supercell one defect can make whole layers slide, as it couldn't in a large crystal. Where Ti has a partly filled d or f shell, its levels are less sure, since r²SCAN misplaces such a shell.", "With the Fermi level at the valence-band top, the formation energy is 2.44 eV at a charge of +2. By these runs that charge is never stable, and in a larger cell the defect may not keep it.", "With the Fermi level less than 0.61 eV below the conduction-band bottom its energy is below zero, so it would form until it had pushed the Fermi level back.", "At a charge of +1, where it isn't stable, the last carriers may be the band's own, which only so small a cell holds near the defect.", "The chemical potentials rest on energies at 0 K in r²SCAN+rVV10, by our DFT code, of the elements, the host and any competing phases, each relaxed within its symmetry and searched for lower magnetic states in small cells. Those phases were picked from lists of known and predicted crystals by earlier calculations and learned potentials' estimates, so one may have been missed. Unmeasured cells that seem to be only the host with a little of the guest weren't counted.", "The formation energy depends only on the difference between the two chemical potentials, and other pairs may give the same."], "on HSE06": ["Our DFT code then relaxed the perfect cell and six of the defect's structures in HSE06, on the same lattice but without dispersion forces. The perfect cell's atoms moved by up to 0.01 Å, which gained 0.04 eV, and the defect's structures were given the same moves beforehand. The valence-band top and the gap of 1.59 eV are HSE06's by our DFT code for the crystal's own cell, whose atoms were relaxed likewise, but on a k-mesh and with its symmetry kept. That widened the gap by 0.01 eV.", "At each structure's end our DFT code searched for a lower electronic state, with the net spin free. The atoms were held in that search, so it can miss a state that is lower only once they have moved. At a charge of +2 it found a state 0.07 eV lower, with a net moment of 0.0 μB, which isn't counted, since a carrier is in a band or a wide orbital there, which gains too much by exchange with itself in so small a cell.", "With r²SCAN+rVV10, VASP also relaxed the states that are stable or nearly so in a larger supercell, of 114 atoms whose images lie 13.8 Å apart, and corrected them likewise. That changed their energies by −0.04 eV at 0, 0.00 eV at −1 and 0.00 eV at −2. In that cell they and the perfect crystal were last relaxed with four k-points in place of one, which by itself changed their energies by up to 0.01 eV. HSE06 wasn't run in that cell, and its energies at those charges are given the same changes. Any other charge takes the change of the nearest one that was repeated.", "As the Fermi level rises through the gap, the defect's charge goes from 0 to −1, then −2. (0/−1) lies 0.15 eV above the valence-band top and 1.44 eV below the conduction-band bottom. (−1/−2) lies 0.57 eV above the valence-band top and 1.02 eV below the conduction-band bottom. No positive state was found to be stable in the gap.", "Counting from the valence-band top, the study from r²SCAN+rVV10's energies, in HSE06's gap of 1.58 eV on r²SCAN's structure, has (0/−1) at 0.30 eV; (−1/−2) at 0.70 eV.", "At a charge of 0, it has 6 S at 2.39 Å, where W had 6 S at 2.40 Å. At a charge of −1, with one unpaired electron and 65% of the atoms' spin on one Ti and six W, it has 6 S at 2.40 Å, where W had 6 S at 2.40 Å. At a charge of −2, it has 6 S at 2.40 Å, where W had 6 S at 2.40 Å.", "The defect's own relaxation in HSE06 gained 0.01 eV at +2, 0.00 eV at +1, 0.00 eV at 0, 0.00 eV at −1 and 0.00 eV at −2.", "At a charge of −1 the defect can capture an electron from the conduction-band bottom, which frees 1.02 eV. The atoms then move, by 1.0 amu^½ Å in mass-weighted distance, and give 0.02 eV to phonons, so the emission peaks at 1.00 eV. They relax too little within the cell for the phonons' energy to be told from noise, but by a classical estimate the band is 0.07 eV wide at half its height at 300 K. As it came, that energy is 49 meV, for a Huang–Rhys factor of 0.4, which is only for information. The two states' parabolas cross 13.8 eV up, which is the classical barrier to capture without light. Any error in HSE06's gap passes into these energies. This isn't the light of a transition within Ti's own d or f shells, which wasn't calculated. With so little relaxation the barrier can't be told from noise either. This hybrid's light, as it's calculated here, wasn't checked against measurement.", "Each layer's mean position in its plane was held, since in a supercell one defect can make whole layers slide, as it couldn't in a large crystal. Where Ti has a partly filled d or f shell, its levels are less sure, since its starting structures and spins come from semilocal functionals, and a hybrid too can misplace such a shell."], "on DD-RSH-CAM": ["Our DFT code then relaxed the perfect cell and six of the defect's structures in DD-RSH-CAM, on the same lattice but without dispersion forces. The perfect cell's atoms moved by up to 0.01 Å, which gained 0.03 eV, and the defect's structures were given the same moves beforehand. The valence-band top and the gap of 1.62 eV are DD-RSH-CAM's by our DFT code for the crystal's own cell, whose atoms were relaxed likewise, but on a k-mesh and with its symmetry kept. That widened the gap by 0.01 eV. DD-RSH-CAM's share of exact exchange falls from 100% at short range to 9% at long range, which is the inverse of the crystal's electronic permittivity, and is half way between at 0.3 Å. Where a band edge is made of d levels whose shell isn't full, DD-RSH-CAM's gap can be far too wide: by 1 to 3 eV in the monoxides from MnO to NiO (Liu et al., 2020, J. Phys.: Condens. Matter 32, 015502). In our tests it is 0.7 eV too wide in TiO₂, whose shell is empty, and in LiCoO₂, whose cobalt has no moment, it is 6.5 eV where HSE06 gives 4.2.", "At each structure's end our DFT code searched for a lower electronic state, with the net spin free. The atoms were held in that search, so it can miss a state that is lower only once they have moved. At a charge of +2 it found a state 0.04 eV lower, with a net moment of 0.0 μB, which isn't counted, since a carrier is in a band or a wide orbital there, which gains too much by exchange with itself in so small a cell.", "With r²SCAN+rVV10, VASP also relaxed the states that are stable or nearly so in a larger supercell, of 114 atoms whose images lie 13.8 Å apart, and corrected them likewise. That changed their energies by −0.04 eV at 0, 0.00 eV at −1 and 0.00 eV at −2. In that cell they and the perfect crystal were last relaxed with four k-points in place of one, which by itself changed their energies by up to 0.01 eV. DD-RSH-CAM wasn't run in that cell, and its energies at those charges are given the same changes. Any other charge takes the change of the nearest one that was repeated.", "As the Fermi level rises through the gap, the defect's charge goes from 0 to −1, then −2. (0/−1) lies 0.21 eV above the valence-band top and 1.41 eV below the conduction-band bottom. (−1/−2) lies 0.63 eV above the valence-band top and 0.99 eV below the conduction-band bottom. No positive state was found to be stable in the gap (though the crossing (+1/0) lies only 0.42 eV inside the valence band).", "Counting from the valence-band top, the study from r²SCAN+rVV10's energies, in HSE06's gap of 1.6 eV, has (0/−1) at 0.30 eV; (−1/−2) at 0.70 eV. That puts (0/−1) 1.28 eV and (−1/−2) 0.88 eV below HSE06's conduction-band bottom.", "At a charge of 0, it has 6 S at 2.38 to 2.40 Å, where W had 6 S at 2.40 Å. At a charge of −1, with one unpaired electron and 66% of the atoms' spin on one Ti and six W, it has 6 S at 2.40 Å, where W had 6 S at 2.40 Å. At a charge of −2, it has 6 S at 2.40 Å, where W had 6 S at 2.40 Å.", "The defect's own relaxation in DD-RSH-CAM gained 0.01 eV at +2, 0.01 eV at +1, 0.00 eV at 0, 0.00 eV at −1 and 0.00 eV at −2.", "At a charge of −1 the defect can capture an electron from the conduction-band bottom, which frees 0.99 eV. The atoms then move, by 0.9 amu^½ Å in mass-weighted distance, and give 0.01 eV to phonons, so the emission peaks at 0.98 eV. They relax too little within the cell for the phonons' energy to be told from noise, but by a classical estimate the band is 0.07 eV wide at half its height at 300 K. As it came, that energy is 50 meV, for a Huang–Rhys factor of 0.3, which is only for information. The two states' parabolas cross 16.1 eV up, which is the classical barrier to capture without light. Any error in DD-RSH-CAM's gap passes into these energies. This isn't the light of a transition within Ti's own d or f shells, which wasn't calculated. With so little relaxation the barrier can't be told from noise either. This hybrid's light, as it's calculated here, wasn't checked against measurement.", "Each layer's mean position in its plane was held, since in a supercell one defect can make whole layers slide, as it couldn't in a large crystal. Where Ti has a partly filled d or f shell, its levels are less sure, since its starting structures and spins come from semilocal functionals, and a hybrid too can misplace such a shell."]}, "run_times": ["HSE06 single point, with a search for lower states, in our DFT code (54 atoms): 169 s on 8 vCPUs (AMD EPYC).", "HSE06 relaxation, with a search for lower states, in our DFT code (54 atoms): 97 s on 8 vCPUs (AMD EPYC).", "HSE06 band edges of the host in our DFT code (6 atoms): 5 s on 16 vCPUs (AMD EPYC).", "HSE06 relaxation of the host's own cell in our DFT code (6 atoms): 15 s on 8 vCPUs (AMD EPYC).", "HSE06 band edges of the host in our DFT code (6 atoms): 19 s on 8 vCPUs (AMD EPYC).", "HSE06 relaxation, with a search for lower states, in our DFT code, 6 runs (54 atoms): 16 to 31 s each on one H200.", "DD-RSH-CAM single point, with a search for lower states, in our DFT code (54 atoms): 373 s on 8 vCPUs (AMD EPYC).", "DD-RSH-CAM relaxation, with a search for lower states, in our DFT code (54 atoms): 121 s on 8 vCPUs (AMD EPYC).", "DD-RSH-CAM band edges of the host in our DFT code (6 atoms): 8 s on 16 vCPUs (AMD EPYC).", "DD-RSH-CAM relaxation of the host's own cell in our DFT code (6 atoms): 13 s on 8 vCPUs (AMD EPYC).", "DD-RSH-CAM band edges of the host in our DFT code (6 atoms): 12 s on 8 vCPUs (AMD EPYC).", "DD-RSH-CAM relaxation, with a search for lower states, in our DFT code, 6 runs (54 atoms): 32 to 59 s each on one H200.", "HSE06 single point, with a search for lower states, in our DFT code (54 atoms): 10 s on one H100.", "DD-RSH-CAM single point, with a search for lower states, in our DFT code (54 atoms): 12 s on one H100.", "HSE06 single point of a reference in our DFT code, 2 runs (1 to 2 atoms): 14 to 21 s each on 8 vCPUs (AMD EPYC).", "r²SCAN+rVV10 single point, with a search for lower states, in our DFT code, 4 runs (54 atoms): 29 to 189 s each on 8 vCPUs (AMD EPYC, Intel Xeon).", "r²SCAN+rVV10 single point of a reference in our DFT code, 2 runs (1 to 2 atoms): 4 to 5 s each on 8 vCPUs (AMD EPYC).", "G₀W₀ of the host in our DFT code (6 atoms): 31 s on 16 vCPUs (Intel Xeon).", "G₀W₀ of a doped supercell in our DFT code, 2 runs (54 atoms): 70 to 152 s each on 16 vCPUs (Intel Xeon)."]}